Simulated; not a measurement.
{"formula": "Ge7Si9", "space_group": "P1", "property": "relaxed structure and formation energy", "method": {"name": "r²SCAN", "program": "dft", "known_error": "On alloys and other crystals with few anions or none in our tests, it missed measured formation enthalpies by 0.05 eV per atom and volumes by 1.5% on average. Its competing phases and elements may have used any of our builds. Put on one zero, their energies agreed within 0.13 meV per atom in nine of ten, but about one magnetic run in fifty ended in another state."}, "notes": ["A learned potential took the relaxation's first steps, and DFT finished it. No distortion of lower symmetry was looked for, except any that an order of spins or orbitals brings, so the crystal may be unstable against one.", "The hull is built from a list of measured and predicted phases of these elements, in the same method. Most of those were relaxed by a learned potential and then loosely by DFT, which in a few left the potential's cell as it was.", "A label such as Ge1 counts that element's sites, in the structure's order.", "The formation energy is relative to diamond Ge and diamond Si.", "Our list of phases has no other structure of this formula, so none was compared."], "structure": {"cell": {"a": 6.778, "b": 10.355, "c": 10.355, "alpha": 98.25, "beta": 102.58, "gamma": 102.58}, "sites": [["Ge", "1a", 0, 0, 0], ["Ge", "1a", 0.001, 0.6252, 0.8746], ["Ge", "1a", 0.0016, 0.3761, 0.1308], ["Ge", "1a", 0.1276, 0.186, 0.196], ["Ge", "1a", 0.1288, 0.4345, 0.9384], ["Ge", "1a", 0.1283, 0.8117, 0.0702], ["Ge", "1a", 0.1336, 0.5676, 0.3219], ["Ge", "1a", 0.5026, 0.1238, 0.88], ["Ge", "1a", 0.51, 0.2495, 0.2564], ["Ge", "1a", 0.5113, 0.5021, 0.0062], ["Ge", "1a", 0.5116, 0.8758, 0.1322], ["Ge", "1a", 0.6315, 0.19, 0.689], ["Ge", "1a", 0.6331, 0.8154, 0.5682], ["Ge", "1a", 0.635, 0.4425, 0.4465], ["Si", "1a", 0.0038, 0.7543, 0.26], ["Si", "1a", 0.0054, 0.1255, 0.3854], ["Si", "1a", 0.0078, 0.2476, 0.7504], ["Si", "1a", 0.0113, 0.502, 0.5099], ["Si", "1a", 0.0109, 0.8763, 0.6291], ["Si", "1a", 0.1274, 0.062, 0.8124], ["Si", "1a", 0.1317, 0.9403, 0.444], ["Si", "1a", 0.132, 0.3141, 0.5678], ["Si", "1a", 0.1339, 0.6906, 0.6904], ["Si", "1a", 0.502, 0.3783, 0.6312], ["Si", "1a", 0.5024, 0.0011, 0.5021], ["Si", "1a", 0.5032, 0.7501, 0.7552], ["Si", "1a", 0.5092, 0.6283, 0.3797], ["Si", "1a", 0.6256, 0.5641, 0.8143], ["Si", "1a", 0.6259, 0.9345, 0.9397], ["Si", "1a", 0.6287, 0.3118, 0.0672], ["Si", "1a", 0.6354, 0.6885, 0.1965], ["Si", "1a", 0.6358, 0.0628, 0.3214]], "relaxed_in": "r²SCAN", "before_relaxation": {"source": "a calculated one from the Open Quantum Materials Database", "space_group": "P1", "cell": {"a": 6.829, "b": 10.431, "c": 10.434, "alpha": 98.23, "beta": 102.59, "gamma": 102.6}, "sites": [["Ge", "1a", 0, 0, 0], ["Ge", "1a", 0.0005, 0.6252, 0.8741], ["Ge", "1a", 0.0011, 0.3756, 0.1311], ["Ge", "1a", 0.1276, 0.1855, 0.1974], ["Ge", "1a", 0.1294, 0.4341, 0.9384], ["Ge", "1a", 0.1288, 0.8115, 0.0715], ["Ge", "1a", 0.1332, 0.5673, 0.3228], ["Ge", "1a", 0.5025, 0.1233, 0.881], ["Ge", "1a", 0.5113, 0.2487, 0.2565], ["Ge", "1a", 0.5128, 0.5025, 0.0066], ["Ge", "1a", 0.5136, 0.8759, 0.133], ["Ge", "1a", 0.6318, 0.1892, 0.6894], ["Ge", "1a", 0.6328, 0.8143, 0.5688], ["Ge", "1a", 0.6346, 0.4419, 0.4474], ["Si", "1a", 0.0029, 0.7539, 0.261], ["Si", "1a", 0.0052, 0.1243, 0.3869], ["Si", "1a", 0.0088, 0.247, 0.7505], ["Si", "1a", 0.0116, 0.5011, 0.5111], ["Si", "1a", 0.0118, 0.876, 0.6298], ["Si", "1a", 0.1274, 0.0618, 0.8123], ["Si", "1a", 0.1309, 0.9393, 0.4445], ["Si", "1a", 0.1316, 0.313, 0.5683], ["Si", "1a", 0.1344, 0.6903, 0.6902], ["Si", "1a", 0.5005, 0.3776, 0.6319], ["Si", "1a", 0.501, 0.0001, 0.5019], ["Si", "1a", 0.5024, 0.7491, 0.7562], ["Si", "1a", 0.5092, 0.6276, 0.3794], ["Si", "1a", 0.6249, 0.5635, 0.814], ["Si", "1a", 0.626, 0.9337, 0.9397], ["Si", "1a", 0.6287, 0.3118, 0.0674], ["Si", "1a", 0.6359, 0.6883, 0.1973], ["Si", "1a", 0.6367, 0.0623, 0.3226]]}}, "values": {"formation_energy_eV_per_atom": 0.008, "energy_above_hull_meV_per_atom": 8, "cohesive_energy_eV_per_atom": 4.32, "band_gap_eV": 0.74, "gap_is_direct": false, "least_direct_gap_eV": 0.88, "density_g_per_cm3": 3.73, "volume_Å3_per_atom": 21.2, "magnetic_order": "none", "dimensions_of_bonding": 3, "is_polar": true, "nearest_neighbours_Å": {"Si–Si": 2.35, "Ge–Si": 2.38}, "neighbours": {"Ge1, Ge2 and Ge9": "2 Si at 2.39 to 2.40 Å and 2 Ge at 2.44 to 2.45 Å", "Ge3, Ge4, Ge5 and Ge6": "1 Si at 2.38 to 2.40 Å and 3 Ge at 2.43 to 2.45 Å", "Ge7, Ge8, Ge10, Ge11, Ge12 and Ge14": "3 Si at 2.40 to 2.41 Å and 1 Ge at 2.45 Å", "Ge13": "4 Si (1 at 2.40, 2 at 2.41 and 1 at 2.42 Å) [tetrahedron]", "Si1, Si3, Si4, Si6, Si10, Si11, Si14, Si17 and Si18": "2 Si at 2.35 to 2.37 Å and 2 Ge at 2.40 to 2.41 Å", "Si2, Si5, Si9 and Si12": "3 Si at 2.36 to 2.37 Å and 1 Ge at 2.40 to 2.42 Å", "Si7 and Si8": "4 Si at 2.36 to 2.37 Å [tetrahedron]", "Si13 and Si15": "1 Si at 2.35 to 2.36 Å and 3 Ge at 2.39 to 2.40 Å", "Si16": "4 Ge (1 at 2.38, 1 at 2.39 and 2 at 2.40 Å) [tetrahedron]"}, "lowest_mixture_of_other_formulas": [{"formula": "Si", "share_of_atoms": 0.562}, {"formula": "Ge", "share_of_atoms": 0.438}], "energy_above_that_mixture_meV_per_atom": 8}, "notes_on_the_results": {"notes": ["No moments survive from a start with parallel spins.", "The band gap is indirect, from Γ to a point near k = (−0.17, 0.17, 0.18). At their nearest, the two edges' k-points lie 0.20 Å⁻¹ apart. The least direct gap lies at a point near k = (−0.04, 0.03, 0.09). Here k is in the reciprocal axes of the conventional cell.", "At its size, the gap in r²SCAN is typically 20 to 40% too narrow, by our tests, and can be under half the real one."]}, "run_times": {"relaxation_and_ground_state": ["The learned potential PET-MAD, first guess at the structure, which DFT may not use (32 atoms): 12 s on 4 vCPUs (AMD EPYC).", "r²SCAN single point, 2 runs (32 atoms): 27 s (18 k-points, spin-polarised) and 38 s (72 k-points) on 16 vCPUs (AMD EPYC).", "r²SCAN relaxation (32 atoms, 40 k-points, 5 steps): 42 s on 16 vCPUs (AMD EPYC).", "r²SCAN single point with band energies, 5 runs (32 atoms, 40 k-points): from 28 s (bands at 15 k-points) to 1.8 min (bands at 150 k-points) on 16 vCPUs (AMD EPYC), summing to 4.8 min.", "Together these used 1.8 vCPU-hours."]}}